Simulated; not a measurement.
{"formula": "Ca3AgIn2", "space_group": "Cmmm", "property": "optical response and colour of a metal", "method": {"name": "r²SCAN", "program": "dft", "known_error": "In our tests on 21 metals, its reflectance near 633 nm missed the measured one by 4 percentage points in the median, but by 19 to 28 in copper, TiN and AuAl₂, and in an earlier test by 38 in VN."}, "notes": ["The spectrum is that of independent particles, without local fields or spin–orbit coupling. The free electrons' damping isn't calculated, but taken as 0.1 eV. The transitions between bands are smeared by 0.1 eV, and their lifetimes, which would smooth peaks and dips, are left out.", "A reflectance is a flat surface's at normal incidence, and the colour is that of its mirror reflection in daylight. They and ε are means over polarisations. The film is free-standing and has that mean ε, and the sunlight is AM1.5G. The sphere is far smaller than the wavelength, and a value for a range is a mean over photon energy.", "The lowest plasmon is taken as the first energy at which ε₁ rises through zero with an ε₂ under 2, or under 5 if that zero is sharp. The strongest peak of energy loss can lie far higher. Over 8 eV ε₁ often grazes zero, so the plasmon can be many eV wide, and another zero could have counted. Its energy hasn't been tested against measurement."], "structure": {"cell": {"a": 5.341, "b": 16.046, "c": 3.803}, "sites": [["Ca", "2a", 0, 0, 0], ["Ca", "4i", 0, 0.3419, 0], ["Ag", "2c", 0.5, 0, 0.5], ["In", "4j", 0, 0.1737, 0.5]], "relaxed_in": "r²SCAN", "starting_structure": "a calculated one from the Alexandria database"}, "values": {"unscreened_plasma_energy_of_free_electrons_eV": 5.47, "least_unscreened_plasma_energy_over_polarisations_eV": 5.14, "polarisation_of_plasmon_and_onset": "along c", "lowest_plasmon_eV": 10.56, "interband_onset_eV": null, "reflectance_percent": {"450 nm": 51, "550 nm": 52, "633 nm": 60, "650 nm": 62}, "permittivity_at_633_nm": {"ε1": -6.0, "ε2": 8.7}, "interband_ε2": {"0.5 eV": 36, "0.75 eV": 24, "1 eV": 24, "1.25 eV": 13, "1.5 eV": 11, "2 eV": 8.4, "3 eV": 7.8, "5 eV": 3.8}, "plasmonic_quality_−ε1/ε2_at_633_nm": 0.69, "colour_CIELAB": {"L*": 78, "a*": 5, "b*": 1, "C*": 5}, "sunlight_absorbed_by_an_opaque_piece_percent": 33, "daylight_through_a_10_nm_film_percent": 41, "width_of_hyperbolic_range_eV": 0.0, "absorption_of_a_small_sphere_in_water_um2_per_um3": {"400 to 700 nm": 29, "700 to 1350 nm": 6.1}, "mean_interband_ε2_from_800_to_2500_nm": 20}, "ground_state": {"method": "r²SCAN", "program": "dft", "energy_above_hull_meV_per_atom": 15, "magnetic_order": "none"}, "notes_on_the_results": {"notes": ["The free electrons' plasma energy is 5.47 eV (5.1 along a, 5.3 along b and 5.9 along c). The plasmon is given for light polarised along c, where the crystal conducts best. With the transitions between bands, the lowest plasmon lies at 10.56 eV, where that polarisation's ε₁ rises through zero and ε₂, with the free electrons' part, is 0.33.", "For light polarised along c, the ε₂ of the transitions between bands is already over 1 at 0.3 eV, the lowest energy that is looked at, so no onset is given. A clear window, in which it stays under 1 just above the plasmon, is looked for only where the plasmon lies under 5 eV.", "At 633 nm, depending on the polarisation, it reflects 55% along a, 65% along b and 60% along c, a contrast of 10 points.", "The absorption of a small sphere of it in water has no strong, clear peak between 0.5 and 5 eV, but rises to 100 μm² per μm³ by 5 eV. The sphere's plasmon needs ε₁ near −3.5 and a small ε₂."]}, "run_times": {"this_property": ["r²SCAN single point with independent-particle optics (6 atoms, 384 k-points, 192-point k-mesh for the optics, 100 bands, k·p interpolation between the k-points): 61 s on 4 vCPUs (AMD EPYC)."]}}